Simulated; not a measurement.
{"formula": "Nb2Co2Ni", "space_group": "Immm", "property": "orbital make-up of the electronic states", "method": {"name": "r²SCAN, with Löwdin's projections of the states", "program": "our DFT code", "known_error": "In our tests on 61 crystals, our DFT code and VASP agreed within 0.05 eV on a centre and 1 point on a share nine times in ten, but another choice of orbitals often changes a share by 10 to 60% of itself, and typically moves a centre by 0.1 eV, or by 0.3 for an early metal's d and 0.7 for a metal's p."}, "notes": ["Our DFT code projects the states on free atoms' orbitals, made orthogonal by Löwdin's method, and our own script averages over energy, so counts and shares are approximate.", "A shell's centre is the mean energy of the middle 80% of its filled states, over all its element's atoms, and its marks are the means around their 10% and 90% points. Its count includes its share of the bonds, so a formally empty shell has one too.", "Energies are from the Fermi level, and states are counted down to −12 eV, or −17 for Nb 4d. A shell may have gaps between its marks, so its centre is a mean and needn't be a level. Weight in a distant band can pull a mark far out, and the centre too.", "Densities of states are of both spins, and are converged to about 5%, except beside narrow peaks and in dips. Those at the Fermi level are averaged over about 0.1 eV, so beside a steep edge they take in its tail.", "The rest of the states lies in shells that aren't named, such as most elements' outer s, or in no orbital, as between the atoms. Most metals' empty p shells aren't projected on, so their neighbours' counts and shares take in part of that weight.", "The remaining notes are on the crystal's structure and ground state.", "r²SCAN puts the magnetic metals Cr, Fe and Co too low in energy beside many of their compounds, so one that has been made can seem unstable, most of all where that element is among its competing phases.", "r²SCAN can give a metal moments that are too large, or that the real one lacks, and can choose the wrong order."], "values": {"filled_shells": {"Nb 4d": {"electrons_per_atom": 4.3, "centre_eV": -2.58, "lower_mark_eV": -4.7, "upper_mark_eV": -0.4}, "Co 3d": {"electrons_per_atom": 7.8, "centre_eV": -2.42, "lower_mark_eV": -4.1, "upper_mark_eV": -0.8}, "Ni 3d": {"electrons_per_atom": 8.8, "centre_eV": -2.02, "lower_mark_eV": -3.8, "upper_mark_eV": -0.6}}, "states_at_the_fermi_level_per_eV_per_atom": 0.73, "mean_states_per_eV_per_atom_in_ranges_from_the_fermi_level": {"−1.5 to 0 eV": 1.36, "−0.3 to 0 eV": 0.95, "0 to 0.3 eV": 0.61, "0 to 1.5 eV": 0.93}, "shares_at_the_fermi_level_percent": {"Nb 4d": 43, "Co 3d": 30, "Ni 3d": 17, "the rest": 10}, "states_at_the_fermi_level_per_eV_per_atom_of_its_element": {"Nb 4d": 0.79, "Co 3d": 0.55, "Ni 3d": 0.63}}, "structure": {"cell": {"a": 3.931, "b": 4.839, "c": 7.16}, "sites": [["Nb", "4i", 0, 0, 0.2925], ["Co", "4g", 0, 0.2722, 0], ["Ni", "2b", 0, 0.5, 0.5]], "relaxed_in": "r²SCAN", "starting_structure": "a calculated one from the Alexandria database"}, "ground_state": {"method": "r²SCAN", "program": "our DFT code", "energy_above_hull_meV_per_atom": 134, "magnetic_order": "antiferromagnetic"}, "notes_on_the_results": {"notes": ["Within 1.5 eV of the Fermi level the density of states, per eV and atom and averaged over about 0.1 eV, is highest (1.94) at −1.25 eV. Within 1.5 eV of the Fermi level it is lowest (0.60) at +0.20 eV."]}, "run_times": {"this_property": ["Our DFT code, r²SCAN single point with density of states (10 atoms, 360 k-points, 2,142-point k-mesh for the density of states, spin-polarised): 58 s on 16 vCPUs (Intel Xeon)."]}}